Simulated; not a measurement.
{"formula": "Ba2YMoO6", "space_group": "P2_1/c", "property": "refractive index and optical absorption", "method": {"name": "r²SCAN+U by independent particles, moved to HSE06's gap, without excitons, local fields, phonons or spin–orbit coupling", "program": "dft", "known_error": "We have no test on magnets, and in our tests on 54 other crystals with direct gaps over 1.2 eV, it missed the refractive index measured below the gap by 3% on average."}, "notes": ["In a magnet one shift for all transitions is crude, and those within an ion's own shell, which colour many such crystals, are missing.", "The onsets share the error of HSE06's gap. In our one test on a magnet of a 4d or 5d metal HSE06's gap was about 2 eV wider than the measured one, and in 44 magnetic insulators of 3d metals it missed by 0.7 eV on average.", "Coordinates of k are in the reciprocal axes of the conventional cell.", "The remaining notes are on the crystal's structure and ground state.", "The crystal's structure is within 0.1 Å of space group C2/m.", "The gap in r²SCAN+U may be too narrow, but a U on Mo or W can also open a gap in a crystal that is really a metal.", "r²SCAN+U can choose the wrong magnetic order, or give one to a crystal that really has none.", "A U can give moments to a compound with one d electron that really has none, as it does the metal SrVO₃, and VO₂, whose ions really pair."], "caution": "Some of these results are doubtful; see the notes after them.", "structure": {"cell": {"a": 5.938, "b": 5.929, "c": 10.334, "beta": 125.05}, "sites": [["Ba", "4e", 0.2504, -0.0001, 0.7501], ["Y", "2a", 0, 0, 0], ["Mo", "2d", 0.5, 0, 0.5], ["O", "4e", 0.2522, 0.2384, 0.4903], ["O", "4e", 0.2623, 0.771, 0.4912], ["O", "4e", 0.2812, -0.0005, 0.2626]], "relaxed_in": "r²SCAN+U (U = 2.7 eV on Mo)", "starting_structure": "a guess, made by putting other elements into a known structure and scaling its cell"}, "values": {"refractive_index_at_long_wavelengths": 2.25, "electronic_permittivity": 5.07, "refractive_index_at_589_nm": 1.71, "refractive_index_at_589_nm_by_polarisation": {"perpendicular to the ab plane": 1.36, "along a": 1.86, "along b": 1.87}, "birefringence_at_long_wavelengths": 0.033, "birefringence_at_589_nm": 0.502, "abbe_number": null, "onset_of_direct_absorption_at_1_per_μm_eV": 1.76, "onset_above_band_gap_eV": 0.68, "onset_of_direct_absorption_at_10_per_μm_eV": 1.82, "direct_absorption_at_589_nm_per_μm": 4.0, "efficiency_of_an_ideal_solar_cell_0.5_μm_thick_by_direct_absorption_percent": 10.0}, "ground_state": {"method": "r²SCAN+U", "program": "dft", "energy_above_hull_meV_per_atom": 0, "magnetic_order": "ferromagnetic"}, "notes_on_the_results": {"notes": ["Every transition is moved up by 0.34 eV, which makes the least direct gap 1.16 eV, as in HSE06. The band gap in HSE06 is 1.08 eV, and without phonons nothing is absorbed between the two. The calculated cell is nearly 2 copies of a smaller one, whose bands it folds together, so the least direct gap here may be an indirect gap of that smaller cell.", "The transition across r²SCAN+U's least direct gap, at a point near k = (0, 0, 0.42) in this cell's folded zone, is weak: its Kane energy 2|p|²/m is 0.01 eV, as a mean over polarisations. That is summed over the 2 transitions within about 0.03 eV of the lowest. The first transition at that point whose mean Kane energy is 1 eV or more lies 2.34 eV higher.", "Direct absorption that is under 1 per μm, but can still matter in a thick piece, begins at the least direct gap of 1.16 eV.", "The polarisations' onsets lie close together: their spread, from where one reaches 1 per μm to where all do, is 0.06 eV.", "Up to 8 eV, the mean ε₂, smoothed by 0.1 eV, has peaks of 4.1 at 1.9 eV, 3.9 at 5.0 eV and 3.6 at 5.6 eV.", "Light of 589 nm lies above the direct gap, so the index there is the real part of a complex one, which we haven't tested and which can change fast with the wavelength. The mean index doesn't rise from 656 nm to 486, where it is 2.46 and 2.16, so it has no Abbe number.", "Sunlight (AM1.5G) offers 44.6 mA/cm² above the band gap of 1.08 eV, of which a film 500 nm thick on a mirror, with no reflection at its front, absorbs 14.3 by direct transitions. With only the radiative loss of a perfect absorber with that gap, a film's efficiency would be 10.0%.", "HSE06 can hold up moments and open a false gap in a compound of a 4d or 5d metal that is really a metal, as many ruthenates and molybdates are."]}, "run_times": {"this_property": ["HSE06 single point with band energies, 2 runs (20 atoms, 24 k-points, bands at 5 k-points, spin-polarised): 56 to 65 s each on 16 vCPUs.", "PBEsol+U single point, 2 runs (20 atoms, 8 k-points, spin-polarised): 6 s each on 4 vCPUs (AMD EPYC).", "PBEsol+U search for the lowest filling of the orbitals (20 atoms, 8 k-points, spin-polarised, light settings): 2.6 min on 4 vCPUs (AMD EPYC).", "r²SCAN+U single point with independent-particle optics (20 atoms, 160 k-points, 80-point k-mesh for the optics, 185 bands, k·p interpolation between the k-points, spin-polarised): 2.0 min on 16 vCPUs (Intel Xeon).", "r²SCAN+U single point with independent-particle optics (20 atoms, 160 k-points, 1 k-point for the optics, 67 empty bands, spin-polarised): 58 s on 16 vCPUs (AMD EPYC).", "Together these used 91 vCPU-minutes."]}}